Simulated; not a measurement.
{"material": "amorphous Mg₁O₀.₆₁N₀.₂₆ on InGaAs₂", "family": "amorphous insulators on silicon, germanium and other cubic channels", "design": {"channel": "InGaAs2", "host": "Mg", "guest": null, "share": 0.4, "nitrogen": 0.3}, "what": "one periodic stack of amorphous Mg₁O₀.₆₁N₀.₂₆ and InGaAs₂(001), with two interfaces", "formula": "Ga24In24Mg103As40N30O70", "method": "A stack is periodic, with two abrupt interfaces on InGaAs₂(001), and has no native oxide, interlayer, hydrogen or fixed charge. Both of the channel's faces end in Ga and In. The insulator has just enough extra anions to take the electrons of the faces' cut bonds. The channel is an unstrained, ordered cell of eight atoms, and not a random alloy. The insulator was melted and quenched between the faces by the learned potential PET-MAD, with every mass set to 25 u, under restraints that keep the channel whole, its back bonds free of anions, the anions apart and the film unpolarised. Then r²SCAN relaxed it for up to about eight steps at one k-point, with the channel's inner planes held, and lined up the two sides by the potentials at their atoms. The insulator's edges are medians over 6 cells of the glass alone, which PET-MAD quenched and r²SCAN relaxed. They are from PBE0 with 1/ε∞ of exact exchange, in one snapshot of PET-MAD's zero-point and 300 K vibrations. The channel's edges are HSE06's at r²SCAN's lattice, with the valence edge raised as spin–orbit coupling raises r²SCAN's. The code is our DFT code, but for the channel's lattice and spin–orbit shift and the glass's ε∞, which are VASP's.", "check_against_measurements": {"summary": "This method failed its check, against internal photoemission from one group on 12 channels and photoemission from seven groups on silicon. Between channels, a change in the insulator's conduction edge over the channel's valence edge was 0.68 eV off (root mean square), where 0.5 was allowed and predicting no change gives 0.70. A change of insulator was 0.69 eV off for electrons, against 0.64, and 0.87 for holes, against 0.92. Without silica, both were about twice as far off as predicting no change. Against internal photoemission, the conduction edges of insulators other than silica lay 0.5 eV too low on silicon, on average, and 0.5 eV too high on germanium. Barriers for holes were 0.7 eV too high on average, and Al₂O₃'s and HfO₂'s on silicon 0.9 to 2.3 eV too high. Nine of the alloy channels weren't compared, SiGe among them. The channel's gap, which the barrier for electrons subtracts, is unchecked, as are the density, the permittivity and the bonds.", "properties": {}}, "caveats": ["The potential feels no long-range field, and it sets where the ions near the interface end up, and so the interface's dipole. Melting eight pairs again in r²SCAN moved their mean barriers by up to 0.7 eV, and the standard errors leave that out.", "A stack has a gap if r²SCAN gives it over 0.3 eV at its one k-point. The others are averaged in, and the mean is unsound if they are the majority.", "By our own rule, a cell is partly crystallised if its cations' strongest Bragg peak is over half a perfect crystal's. Glassy ones have 0.15 to 0.4 of it, and some lie between.", "The hybrid's gaps of these glasses can miss those of real films by about 2 eV either way. Silica's is 9.9 eV against a measured 8.9 (Afanas'ev and Stesmans, 2000)."], "this_stack": {"electron_barrier_ev": 1.574, "hole_barrier_ev": 1.159, "r2scan_gap_at_one_k_point_ev": 1.004}, "mean_of_all_stacks": {"electron_barrier_ev": 1.502, "hole_barrier_ev": 1.232, "percent_with_a_gap": 80.0}, "partly_crystallised": false, "strongest_bragg_peak_of_the_cations": 0.175, "mean_atom_of_the_channel_faces": {"bonds_to_insulator_anions": 1.938, "bonds_to_insulator_cations": 0.812, "bonds_along_the_face": 0.0, "share_with_under_four_bonds": 0.125}, "largest_force_left_ev_angstrom": 0.625, "quench_ps": 13.8, "structure_from_learned_potential": {"lattice_angstrom": [[11.782, 0.0, 0.0], [0.0, 11.782, 0.0], [0.0, 0.0, 35.268]], "sites_fractional": [["Ga", 0.0213, 0.0348, 0.4107], ["In", 0.2221, 0.2264, 0.4192], ["Ga", 0.0168, 0.5144, 0.411], ["In", 0.2759, 0.8036, 0.4275], ["Ga", 0.4738, 0.0483, 0.4402], ["In", 0.7014, 0.1879, 0.4154], ["Ga", 0.5297, 0.547, 0.411], ["In", 0.7282, 0.7221, 0.4118], ["As", 0.1177, 0.3722, 0.3747], ["As", 0.386, 0.1298, 0.3796], ["As", 0.1273, 0.8831, 0.374], ["As", 0.3765, 0.6461, 0.3794], ["As", 0.6128, 0.3718, 0.3799], ["As", 0.8778, 0.1323, 0.373], ["As", 0.6071, 0.8827, 0.3809], ["As", 0.8911, 0.6301, 0.3717], ["Ga", 0.9987, 0.2556, 0.3325], ["In", 0.26, 0.0066, 0.3333], ["Ga", 0.0088, 0.7589, 0.332], ["In", 0.2543, 0.506, 0.335], ["Ga", 0.4983, 0.2512, 0.3349], ["In", 0.7433, 0.9893, 0.3345], ["Ga", 0.5057, 0.7594, 0.3354], ["In", 0.7491, 0.4952, 0.3341], ["As", 0.1151, 0.125, 0.2923], ["As", 0.385, 0.375, 0.2923], ["As", 0.1151, 0.625, 0.2923], ["As", 0.385, 0.875, 0.2923], ["As", 0.6151, 0.125, 0.2923], ["As", 0.885, 0.375, 0.2923], ["As", 0.6151, 0.625, 0.2923], ["As", 0.885, 0.875, 0.2923], ["Ga", 0.0, 0.0, 0.2505], ["In", 0.25, 0.25, 0.2505], ["Ga", 0.0, 0.5, 0.2505], ["In", 0.25, 0.75, 0.2505], ["Ga", 0.5, 0.0, 0.2505], ["In", 0.75, 0.25, 0.2505], ["Ga", 0.5, 0.5, 0.2505], ["In", 0.75, 0.75, 0.2505], ["As", 0.1151, 0.375, 0.2088], ["As", 0.385, 0.125, 0.2088], ["As", 0.1151, 0.875, 0.2088], ["As", 0.385, 0.625, 0.2088], ["As", 0.6151, 0.375, 0.2088], ["As", 0.885, 0.125, 0.2088], ["As", 0.6151, 0.875, 0.2088], ["As", 0.885, 0.625, 0.2088], ["Ga", 0.0, 0.25, 0.167], ["In", 0.25, 0.0, 0.167], ["Ga", 0.0, 0.75, 0.167], ["In", 0.25, 0.5, 0.167], ["Ga", 0.5, 0.25, 0.167], ["In", 0.75, 0.0, 0.167], ["Ga", 0.5, 0.75, 0.167], ["In", 0.75, 0.5, 0.167], ["As", 0.1151, 0.125, 0.1253], ["As", 0.385, 0.375, 0.1253], ["As", 0.1151, 0.625, 0.1253], ["As", 0.385, 0.875, 0.1253], ["As", 0.6151, 0.125, 0.1253], ["As", 0.885, 0.375, 0.1253], ["As", 0.6151, 0.625, 0.1253], ["As", 0.885, 0.875, 0.1253], ["Ga", 0.9958, 0.0058, 0.087], ["In", 0.2494, 0.2513, 0.0813], ["Ga", 0.004, 0.4992, 0.0803], ["In", 0.2532, 0.7434, 0.0826], ["Ga", 0.4978, 0.0042, 0.0852], ["In", 0.7372, 0.2644, 0.0842], ["Ga", 0.4997, 0.5058, 0.0828], ["In", 0.7538, 0.7436, 0.0821], ["As", 0.1223, 0.3777, 0.0349], ["As", 0.4046, 0.1357, 0.0415], ["As", 0.1063, 0.8797, 0.0472], ["As", 0.3892, 0.6242, 0.0369], ["As", 0.6254, 0.4029, 0.039], ["As", 0.8813, 0.1371, 0.0473], ["As", 0.611, 0.8778, 0.0433], ["As", 0.8908, 0.6289, 0.0364], ["Ga", 0.9697, 0.2673, 0.0013], ["In", 0.2591, 0.9949, 0.0146], ["Ga", 0.9872, 0.7846, 0.9998], ["In", 0.2915, 0.4733, 0.99], ["Ga", 0.5117, 0.2859, 0.9967], ["In", 0.7584, 0.0029, 0.0087], ["Ga", 0.4839, 0.7825, 0.9983], ["In", 0.7657, 0.5129, 0.9862], ["Mg", 0.8941, 0.3894, 0.7069], ["O", 0.7682, 0.5458, 0.7685], ["Mg", 0.1823, 0.1303, 0.7165], ["Mg", 0.4375, 0.1026, 0.8743], ["O", 0.1976, 0.0399, 0.5272], ["O", 0.7123, 0.8145, 0.8123], ["O", 0.5783, 0.4781, 0.8221], ["Mg", 0.4661, 0.6355, 0.5731], ["Mg", 0.4003, 0.8759, 0.5825], ["O", 0.461, 0.3643, 0.6628], ["O", 0.1402, 0.5839, 0.6907], ["O", 0.227, 0.0885, 0.7698], ["N", 0.5399, 0.2139, 0.7912], ["Mg", 0.541, 0.8638, 0.8059], ["Mg", 0.8214, 0.1696, 0.7708], ["Mg", 0.8743, 0.9792, 0.9329], ["Mg", 0.5206, 0.0238, 0.6468], ["N", 0.8078, 0.5842, 0.8552], ["Mg", 0.8193, 0.5949, 0.5634], ["O", 0.5576, 0.7668, 0.9507], ["Mg", 0.5178, 0.3234, 0.8385], ["Mg", 0.8104, 0.468, 0.8999], ["Mg", 0.9284, 0.1218, 0.7112], ["Mg", 0.6179, 0.6191, 0.9259], ["Mg", 0.0708, 0.4923, 0.6359], ["Mg", 0.4912, 0.6879, 0.6494], ["Mg", 0.5123, 0.7799, 0.7323], ["O", 0.0164, 0.9883, 0.9053], ["Mg", 0.2095, 0.3709, 0.5589], ["Mg", 0.1378, 0.4331, 0.488], ["Mg", 0.6284, 0.1197, 0.8324], ["Mg", 0.8388, 0.9195, 0.4803], ["N", 0.1732, 0.8355, 0.7346], ["O", 0.5224, 0.7766, 0.6027], ["Mg", 0.861, 0.7056, 0.8955], ["Mg", 0.211, 0.4981, 0.8042], ["Mg", 0.21, 0.1924, 0.4999], ["Mg", 0.7943, 0.6534, 0.6466], ["O", 0.9508, 0.9283, 0.4405], ["Mg", 0.9785, 0.6628, 0.6985], ["Mg", 0.6955, 0.7206, 0.4945], ["Mg", 0.2959, 0.8823, 0.6931], ["Mg", 0.4014, 0.4255, 0.7155], ["O", 0.2578, 0.3309, 0.4667], ["O", 0.427, 0.0867, 0.9296], ["Mg", 0.1144, 0.2534, 0.6441], ["Mg", 0.4452, 0.7887, 0.5084], ["O", 0.3549, 0.6084, 0.6191], ["N", 0.6164, 0.6168, 0.4466], ["Mg", 0.9431, 0.5643, 0.7706], ["Mg", 0.2097, 0.7168, 0.8598], ["Mg", 0.3109, 0.9317, 0.8535], ["O", 0.0238, 0.1611, 0.8389], ["Mg", 0.2197, 0.023, 0.6404], ["Mg", 0.3836, 0.208, 0.6822], ["Mg", 0.8634, 0.2177, 0.8499], ["Mg", 0.6173, 0.0028, 0.5134], ["Mg", 0.9591, 0.0086, 0.8533], ["O", 0.8702, 0.876, 0.98], ["O", 0.0477, 0.7123, 0.8839], ["Mg", 0.327, 0.9602, 0.9375], ["Mg", 0.3045, 0.1984, 0.9459], ["Mg", 0.3468, 0.6849, 0.797], ["O", 0.9519, 0.1765, 0.9567], ["Mg", 0.8608, 0.3502, 0.6235], ["Mg", 0.7074, 0.918, 0.8597], ["Mg", 0.9689, 0.0816, 0.6248], ["N", 0.8079, 0.005, 0.7377], ["N", 0.5226, 0.9451, 0.8584], ["N", 0.3488, 0.2521, 0.5452], ["O", 0.7758, 0.6556, 0.9435], ["Mg", 0.2559, 0.6701, 0.7241], ["Mg", 0.0069, 0.3391, 0.9177], ["Mg", 0.2424, 0.6373, 0.5749], ["Mg", 0.3596, 0.4399, 0.6232], ["Mg", 0.8109, 0.8906, 0.6287], ["Mg", 0.8858, 0.8392, 0.5509], ["O", 0.3492, 0.8549, 0.9825], ["O", 0.2131, 0.0588, 0.9613], ["Mg", 0.7085, 0.1667, 0.6077], ["O", 0.9605, 0.6902, 0.5328], ["O", 0.8481, 0.3028, 0.8966], ["Mg", 0.5398, 0.3437, 0.921], ["O", 0.8352, 0.2479, 0.508], ["Mg", 0.9286, 0.3272, 0.5487], ["N", 0.1556, 0.8086, 0.4708], ["Mg", 0.9749, 0.1781, 0.4884], ["O", 0.078, 0.2896, 0.5204], ["O", 0.5686, 0.4451, 0.7308], ["N", 0.2691, 0.296, 0.7169], ["O", 0.0692, 0.598, 0.8073], ["N", 0.0389, 0.5612, 0.4593], ["O", 0.3095, 0.0521, 0.6879], ["Mg", 0.0993, 0.8484, 0.9128], ["Mg", 0.2672, 0.1283, 0.5741], ["Mg", 0.4991, 0.336, 0.5546], ["Mg", 0.594, 0.4502, 0.6301], ["N", 0.9137, 0.8005, 0.6678], ["Mg", 0.0028, 0.7703, 0.4402], ["Mg", 0.0892, 0.12, 0.9307], ["Mg", 0.5902, 0.1034, 0.9303], ["Mg", 0.6537, 0.6579, 0.8377], ["O", 0.4601, 0.9293, 0.7609], ["Mg", 0.2854, 0.41, 0.9115], ["Mg", 0.4756, 0.8078, 0.8959], ["O", 0.4992, 0.4677, 0.5857], ["Mg", 0.668, 0.2425, 0.5032], ["N", 0.6392, 0.1479, 0.5517], ["Mg", 0.4983, 0.0914, 0.7513], ["Mg", 0.2793, 0.2488, 0.7747], ["Mg", 0.3305, 0.9853, 0.4999], ["Mg", 0.7574, 0.4632, 0.8165], ["O", 0.6952, 0.3197, 0.6339], ["Mg", 0.6216, 0.2937, 0.6839], ["O", 0.3022, 0.5914, 0.841], ["Mg", 0.2817, 0.9285, 0.7699], ["O", 0.3674, 0.1256, 0.4718], ["O", 0.992, 0.1746, 0.7584], ["O", 0.4648, 0.9498, 0.5327], ["Mg", 0.6064, 0.5234, 0.4982], ["O", 0.6643, 0.4604, 0.9324], ["O", 0.785, 0.7387, 0.5946], ["Mg", 0.0613, 0.7943, 0.778], ["Mg", 0.4482, 0.5426, 0.8598], ["O", 0.9977, 0.9267, 0.8064], ["N", 0.0997, 0.1224, 0.4486], ["O", 0.2864, 0.093, 0.8546], ["Mg", 0.507, 0.5357, 0.774], ["Mg", 0.0827, 0.966, 0.4826], ["N", 0.3961, 0.3404, 0.9646], ["Mg", 0.0357, 0.7973, 0.6232], ["O", 0.551, 0.3658, 0.5016], ["N", 0.9449, 0.0156, 0.5164], ["Mg", 0.6481, 0.3222, 0.7596], ["O", 0.9236, 0.7253, 0.7516], ["Mg", 0.0735, 0.0723, 0.7917], ["Mg", 0.6457, 0.7942, 0.5674], ["O", 0.5724, 0.2062, 0.8784], ["Mg", 0.1312, 0.6669, 0.5016], ["O", 0.8732, 0.3727, 0.9765], ["Mg", 0.8201, 0.1096, 0.5438], ["N", 0.6996, 0.0223, 0.6425], ["O", 0.5579, 0.6765, 0.5264], ["N", 0.2826, 0.8309, 0.9017], ["O", 0.2654, 0.8225, 0.8151], ["N", 0.3231, 0.5402, 0.7583], ["Mg", 0.7615, 0.7106, 0.7706], ["O", 0.6233, 0.238, 0.9602], ["N", 0.2466, 0.56, 0.9399], ["O", 0.6775, 0.7419, 0.7238], ["O", 0.8531, 0.5496, 0.6879], ["O", 0.7171, 0.0147, 0.9504], ["Mg", 0.0142, 0.3117, 0.7881], ["O", 0.9565, 0.9302, 0.5955], ["O", 0.5431, 0.6645, 0.8791], ["O", 0.4107, 0.8953, 0.4586], ["N", 0.3822, 0.0361, 0.608], ["O", 0.8322, 0.3152, 0.8053], ["N", 0.1063, 0.6481, 0.6107], ["O", 0.6347, 0.5911, 0.6556], ["O", 0.9803, 0.4989, 0.9058], ["O", 0.1783, 0.8612, 0.65], ["Mg", 0.8309, 0.9413, 0.7912], ["O", 0.7999, 0.857, 0.9002], ["N", 0.1789, 0.5289, 0.5343], ["Mg", 0.48, 0.0975, 0.564], ["Mg", 0.0585, 0.0247, 0.5588], ["O", 0.8774, 0.1937, 0.5922], ["N", 0.1697, 0.2716, 0.9125], ["N", 0.7652, 0.2559, 0.7188], ["O", 0.8368, 0.746, 0.4607], ["N", 0.7264, 0.8731, 0.5226], ["O", 0.2025, 0.3766, 0.6167], ["Mg", 0.7048, 0.0837, 0.6983], ["O", 0.5123, 0.7011, 0.789], ["Mg", 0.1586, 0.4376, 0.7212], ["O", 0.3419, 0.7476, 0.5502], ["Mg", 0.8097, 0.8484, 0.7118], ["O", 0.1257, 0.1193, 0.6021], ["Mg", 0.2654, 0.7287, 0.9522], ["Mg", 0.0823, 0.6029, 0.9302], ["Mg", 0.7261, 0.8195, 0.95], ["Mg", 0.0608, 0.9037, 0.6919], ["Mg", 0.6937, 0.5657, 0.7115], ["Mg", 0.2311, 0.6858, 0.6495], ["N", 0.7906, 0.0593, 0.8346], ["Mg", 0.8952, 0.6067, 0.4879], ["N", 0.9133, 0.4644, 0.5844], ["N", 0.6186, 0.1056, 0.46], ["O", 0.1785, 0.3319, 0.81], ["Mg", 0.1755, 0.2187, 0.8562], ["O", 0.4279, 0.3945, 0.881], ["O", 0.7572, 0.5685, 0.5137], ["Mg", 0.987, 0.5779, 0.8545], ["N", 0.058, 0.0856, 0.6759], ["O", 0.5372, 0.1392, 0.6963], ["Mg", 0.7901, 0.256, 0.9464], ["O", 0.9909, 0.3547, 0.6607], ["N", 0.3909, 0.7409, 0.6922], ["O", 0.0098, 0.4296, 0.7472], ["Mg", 0.0364, 0.5727, 0.5655], ["Mg", 0.4061, 0.285, 0.4881], ["O", 0.0872, 0.7529, 0.9602]]}, "structure_after_r2scan": {"lattice_angstrom": [[11.782, 0.0, 0.0], [0.0, 11.782, 0.0], [0.0, 0.0, 35.268]], "sites_fractional": [["Ga", 0.0224, 0.0211, 0.4112], ["In", 0.2213, 0.2134, 0.4201], ["Ga", 0.0159, 0.5015, 0.4115], ["In", 0.2722, 0.7902, 0.428], ["Ga", 0.4755, 0.0333, 0.441], ["In", 0.7027, 0.1725, 0.4169], ["Ga", 0.5311, 0.538, 0.4108], ["In", 0.7287, 0.712, 0.4127], ["As", 0.1186, 0.3627, 0.3748], ["As", 0.3896, 0.1257, 0.3804], ["As", 0.131, 0.8779, 0.3733], ["As", 0.3782, 0.6401, 0.3793], ["As", 0.6139, 0.3626, 0.3805], ["As", 0.8805, 0.1278, 0.3744], ["As", 0.6084, 0.8748, 0.3815], ["As", 0.8945, 0.6251, 0.3718], ["Ga", 0.9965, 0.2521, 0.3326], ["In", 0.261, 0.0074, 0.3336], ["Ga", 0.0088, 0.7578, 0.3323], ["In", 0.2523, 0.5024, 0.3358], ["Ga", 0.4977, 0.2495, 0.335], ["In", 0.7432, 0.9883, 0.3355], ["Ga", 0.5044, 0.7566, 0.3355], ["In", 0.7471, 0.4915, 0.335], ["As", 0.1151, 0.125, 0.2923], ["As", 0.385, 0.375, 0.2923], ["As", 0.1151, 0.625, 0.2923], ["As", 0.385, 0.875, 0.2923], ["As", 0.6151, 0.125, 0.2923], ["As", 0.885, 0.375, 0.2923], ["As", 0.6151, 0.625, 0.2923], ["As", 0.885, 0.875, 0.2923], ["Ga", 0.0, 0.0, 0.2505], ["In", 0.25, 0.25, 0.2505], ["Ga", 0.0, 0.5, 0.2505], ["In", 0.25, 0.75, 0.2505], ["Ga", 0.5, 0.0, 0.2505], ["In", 0.75, 0.25, 0.2505], ["Ga", 0.5, 0.5, 0.2505], ["In", 0.75, 0.75, 0.2505], ["As", 0.1151, 0.375, 0.2088], ["As", 0.385, 0.125, 0.2088], ["As", 0.1151, 0.875, 0.2088], ["As", 0.385, 0.625, 0.2088], ["As", 0.6151, 0.375, 0.2088], ["As", 0.885, 0.125, 0.2088], ["As", 0.6151, 0.875, 0.2088], ["As", 0.885, 0.625, 0.2088], ["Ga", 0.0, 0.25, 0.167], ["In", 0.25, 0.0, 0.167], ["Ga", 0.0, 0.75, 0.167], ["In", 0.25, 0.5, 0.167], ["Ga", 0.5, 0.25, 0.167], ["In", 0.75, 0.0, 0.167], ["Ga", 0.5, 0.75, 0.167], ["In", 0.75, 0.5, 0.167], ["As", 0.1151, 0.125, 0.1253], ["As", 0.385, 0.375, 0.1253], ["As", 0.1151, 0.625, 0.1253], ["As", 0.385, 0.875, 0.1253], ["As", 0.6151, 0.125, 0.1253], ["As", 0.885, 0.375, 0.1253], ["As", 0.6151, 0.625, 0.1253], ["As", 0.885, 0.875, 0.1253], ["Ga", 0.9974, 0.003, 0.0869], ["In", 0.2474, 0.2523, 0.0814], ["Ga", 0.0013, 0.5013, 0.0809], ["In", 0.2525, 0.7426, 0.0824], ["Ga", 0.4996, 0.0019, 0.0848], ["In", 0.7402, 0.2609, 0.0837], ["Ga", 0.4979, 0.5048, 0.0832], ["In", 0.7523, 0.7452, 0.0816], ["As", 0.1177, 0.38, 0.0363], ["As", 0.3979, 0.1292, 0.0424], ["As", 0.1022, 0.8737, 0.0465], ["As", 0.3848, 0.6186, 0.0372], ["As", 0.615, 0.3927, 0.0406], ["As", 0.8843, 0.1315, 0.0474], ["As", 0.6109, 0.8778, 0.0405], ["As", 0.8831, 0.6215, 0.0367], ["Ga", 0.9689, 0.268, 0.0026], ["In", 0.2579, 0.9848, 0.0135], ["Ga", 0.9797, 0.7757, 0.0001], ["In", 0.2852, 0.4638, 0.9897], ["Ga", 0.501, 0.271, 0.9986], ["In", 0.7614, 0.004, 0.0059], ["Ga", 0.4799, 0.7718, 0.9982], ["In", 0.7503, 0.4949, 0.9887], ["Mg", 0.8991, 0.3667, 0.7057], ["O", 0.7656, 0.5316, 0.7727], ["Mg", 0.199, 0.1098, 0.7172], ["Mg", 0.436, 0.0735, 0.8729], ["O", 0.2011, 0.0223, 0.5282], ["O", 0.7112, 0.7957, 0.8123], ["O", 0.5665, 0.4548, 0.8226], ["Mg", 0.4675, 0.6179, 0.5735], ["Mg", 0.4034, 0.8582, 0.5842], ["O", 0.4683, 0.3474, 0.6623], ["O", 0.147, 0.5588, 0.691], ["O", 0.2365, 0.0636, 0.7702], ["N", 0.5124, 0.1932, 0.7896], ["Mg", 0.5377, 0.8403, 0.8053], ["Mg", 0.8296, 0.1739, 0.7673], ["Mg", 0.8615, 0.9559, 0.9286], ["Mg", 0.5262, 0.0018, 0.6498], ["N", 0.7945, 0.561, 0.8601], ["Mg", 0.8177, 0.5754, 0.5641], ["O", 0.5565, 0.7495, 0.9516], ["Mg", 0.5048, 0.3017, 0.8399], ["Mg", 0.8016, 0.4447, 0.905], ["Mg", 0.9489, 0.085, 0.7161], ["Mg", 0.621, 0.6054, 0.9234], ["Mg", 0.0863, 0.4739, 0.6413], ["Mg", 0.4968, 0.6652, 0.65], ["Mg", 0.5154, 0.7545, 0.733], ["O", 0.0093, 0.9712, 0.9055], ["Mg", 0.2137, 0.353, 0.5601], ["Mg", 0.1379, 0.4139, 0.4889], ["Mg", 0.6287, 0.1087, 0.8288], ["Mg", 0.8408, 0.9039, 0.4815], ["N", 0.1793, 0.8126, 0.7341], ["O", 0.5253, 0.7573, 0.6035], ["Mg", 0.8516, 0.6861, 0.8959], ["Mg", 0.2164, 0.4584, 0.8087], ["Mg", 0.2119, 0.1751, 0.5006], ["Mg", 0.7998, 0.634, 0.6501], ["O", 0.9461, 0.9153, 0.4394], ["Mg", 0.9821, 0.6414, 0.7038], ["Mg", 0.6944, 0.7051, 0.4952], ["Mg", 0.3045, 0.8573, 0.6938], ["Mg", 0.4043, 0.4033, 0.7146], ["O", 0.2591, 0.3152, 0.4675], ["O", 0.4293, 0.0696, 0.9292], ["Mg", 0.1206, 0.2342, 0.6454], ["Mg", 0.4429, 0.772, 0.5096], ["O", 0.3589, 0.5878, 0.6186], ["N", 0.6174, 0.6054, 0.4468], ["Mg", 0.9413, 0.5229, 0.7739], ["Mg", 0.2106, 0.6873, 0.866], ["Mg", 0.3043, 0.9033, 0.8534], ["O", 0.0207, 0.1578, 0.84], ["Mg", 0.2274, 0.0013, 0.642], ["Mg", 0.3912, 0.1889, 0.6798], ["Mg", 0.85, 0.2026, 0.8509], ["Mg", 0.6209, 0.9839, 0.5153], ["Mg", 0.9595, 0.0029, 0.8529], ["O", 0.861, 0.8672, 0.9795], ["O", 0.041, 0.6856, 0.884], ["Mg", 0.3235, 0.9465, 0.9357], ["Mg", 0.3055, 0.1852, 0.9439], ["Mg", 0.336, 0.6598, 0.7981], ["O", 0.9698, 0.1856, 0.9577], ["Mg", 0.8658, 0.3268, 0.6218], ["Mg", 0.6974, 0.8984, 0.86], ["Mg", 0.9757, 0.059, 0.6276], ["N", 0.8114, 0.9939, 0.7385], ["N", 0.5116, 0.9172, 0.8572], ["N", 0.3525, 0.234, 0.5461], ["O", 0.777, 0.6326, 0.9465], ["Mg", 0.2571, 0.6463, 0.7246], ["Mg", 0.0048, 0.3132, 0.9174], ["Mg", 0.2427, 0.6189, 0.5754], ["Mg", 0.3671, 0.4205, 0.623], ["Mg", 0.8193, 0.8677, 0.6283], ["Mg", 0.8923, 0.8194, 0.5512], ["O", 0.346, 0.8448, 0.9824], ["O", 0.2139, 0.0463, 0.9606], ["Mg", 0.7132, 0.1415, 0.6099], ["O", 0.9648, 0.6702, 0.5334], ["O", 0.8395, 0.2819, 0.8988], ["Mg", 0.5279, 0.3415, 0.9258], ["O", 0.837, 0.2254, 0.5076], ["Mg", 0.929, 0.3119, 0.5459], ["N", 0.1488, 0.7876, 0.47], ["Mg", 0.9775, 0.1562, 0.4889], ["O", 0.0789, 0.2697, 0.5203], ["O", 0.5655, 0.4279, 0.7326], ["N", 0.2804, 0.2721, 0.7163], ["O", 0.0446, 0.4735, 0.8164], ["N", 0.0352, 0.5368, 0.4606], ["O", 0.3244, 0.0264, 0.6893], ["Mg", 0.0914, 0.8293, 0.9117], ["Mg", 0.2713, 0.1116, 0.576], ["Mg", 0.5054, 0.3164, 0.5554], ["Mg", 0.6038, 0.4315, 0.6292], ["N", 0.9175, 0.7808, 0.6707], ["Mg", 0.9976, 0.7575, 0.4397], ["Mg", 0.0892, 0.104, 0.9308], ["Mg", 0.5907, 0.1033, 0.9276], ["Mg", 0.6506, 0.6421, 0.836], ["O", 0.4606, 0.904, 0.7596], ["Mg", 0.2761, 0.3982, 0.9107], ["Mg", 0.4727, 0.7889, 0.8964], ["O", 0.5074, 0.4504, 0.5852], ["Mg", 0.6698, 0.2217, 0.5042], ["N", 0.6429, 0.1282, 0.5533], ["Mg", 0.4908, 0.066, 0.7473], ["Mg", 0.3152, 0.2177, 0.776], ["Mg", 0.3368, 0.9742, 0.5014], ["Mg", 0.7436, 0.444, 0.8196], ["O", 0.7, 0.297, 0.6342], ["Mg", 0.6224, 0.2831, 0.6848], ["O", 0.2954, 0.5659, 0.843], ["Mg", 0.2849, 0.9041, 0.7698], ["O", 0.3702, 0.1113, 0.4721], ["O", 0.9964, 0.1658, 0.761], ["O", 0.468, 0.9323, 0.5336], ["Mg", 0.6058, 0.507, 0.4988], ["O", 0.6528, 0.4497, 0.9351], ["O", 0.7894, 0.7185, 0.5959], ["Mg", 0.0674, 0.7932, 0.7779], ["Mg", 0.4476, 0.5228, 0.8599], ["O", 0.0005, 0.9223, 0.806], ["N", 0.1029, 0.1049, 0.4494], ["O", 0.2779, 0.0621, 0.8588], ["Mg", 0.4976, 0.5145, 0.7748], ["Mg", 0.087, 0.9474, 0.4837], ["N", 0.3868, 0.3291, 0.9667], ["Mg", 0.0403, 0.7731, 0.6247], ["O", 0.5544, 0.347, 0.5019], ["N", 0.9492, 0.9955, 0.5174], ["Mg", 0.64, 0.3018, 0.7627], ["O", 0.949, 0.6856, 0.7601], ["Mg", 0.0841, 0.0674, 0.7935], ["Mg", 0.65, 0.7755, 0.569], ["O", 0.5667, 0.1824, 0.8754], ["Mg", 0.1247, 0.6479, 0.5028], ["O", 0.8485, 0.3511, 0.9825], ["Mg", 0.8243, 0.0906, 0.5453], ["N", 0.708, 0.9947, 0.646], ["O", 0.5558, 0.6594, 0.5264], ["N", 0.2759, 0.8107, 0.9029], ["O", 0.2508, 0.7954, 0.8155], ["N", 0.3133, 0.5152, 0.7602], ["Mg", 0.7796, 0.6962, 0.7707], ["O", 0.6091, 0.2314, 0.9617], ["N", 0.2391, 0.5499, 0.9394], ["O", 0.6844, 0.7257, 0.7253], ["O", 0.8563, 0.5307, 0.6915], ["O", 0.7418, 0.0532, 0.9483], ["Mg", 0.0397, 0.3048, 0.792], ["O", 0.9633, 0.9076, 0.5967], ["O", 0.5386, 0.6478, 0.8783], ["O", 0.4066, 0.8817, 0.4589], ["N", 0.3879, 0.0193, 0.6096], ["O", 0.7921, 0.2895, 0.8069], ["N", 0.1093, 0.6244, 0.6122], ["O", 0.6402, 0.5698, 0.6571], ["O", 0.9711, 0.4747, 0.9125], ["O", 0.1865, 0.8382, 0.6501], ["Mg", 0.8297, 0.9359, 0.7924], ["O", 0.776, 0.8325, 0.904], ["N", 0.18, 0.5095, 0.5351], ["Mg", 0.483, 0.0805, 0.5655], ["Mg", 0.0617, 0.0074, 0.5603], ["O", 0.8808, 0.1661, 0.5939], ["N", 0.1717, 0.2562, 0.9117], ["N", 0.7592, 0.2483, 0.7198], ["O", 0.8372, 0.7306, 0.4615], ["N", 0.7302, 0.8546, 0.5241], ["O", 0.2104, 0.3561, 0.6179], ["Mg", 0.7142, 0.0808, 0.6991], ["O", 0.5033, 0.6787, 0.7896], ["Mg", 0.1709, 0.4158, 0.7251], ["O", 0.3407, 0.7328, 0.5517], ["Mg", 0.7922, 0.8481, 0.707], ["O", 0.13, 0.0996, 0.6038], ["Mg", 0.2577, 0.717, 0.9538], ["Mg", 0.0714, 0.5852, 0.9337], ["Mg", 0.7259, 0.7858, 0.956], ["Mg", 0.0694, 0.8786, 0.6921], ["Mg", 0.6974, 0.544, 0.7151], ["Mg", 0.2384, 0.6644, 0.6502], ["N", 0.7867, 0.0378, 0.8391], ["Mg", 0.8943, 0.5903, 0.4889], ["N", 0.9074, 0.4419, 0.5817], ["N", 0.6208, 0.0873, 0.4611], ["O", 0.2084, 0.2927, 0.8102], ["Mg", 0.1819, 0.1989, 0.8572], ["O", 0.4234, 0.3783, 0.8834], ["O", 0.7557, 0.5546, 0.5142], ["Mg", 0.9744, 0.5372, 0.8599], ["N", 0.0708, 0.0596, 0.6781], ["O", 0.5429, 0.1222, 0.6949], ["Mg", 0.7887, 0.2252, 0.9491], ["O", 0.9938, 0.3341, 0.6589], ["N", 0.3946, 0.7126, 0.693], ["O", 0.0153, 0.403, 0.7449], ["Mg", 0.036, 0.5487, 0.5677], ["Mg", 0.4073, 0.2701, 0.4892], ["O", 0.0776, 0.7407, 0.9605]]}, "definitions": "The barrier for holes is the channel's valence edge less the insulator's, and that for electrons is the insulator's conduction edge less the channel's. By our own rule, the glass's valence edge passes over one filled level for every 20 anions, which in oxides usually puts it 0.2 to 0.7 eV under the highest, and with nitrogen can put it further. Its conduction edge passes over up to as many empty levels that are spread over fewer than ten atoms.", "run_times": ["r²SCAN and HSE06 on the channel's crystal in our DFT code (8 atoms): 279 s on 16 vCPUs (AMD EPYC).", "melt, quench and vibrations of the glass with PET-MAD, 6 runs (140 atoms): 3,152 to 3,461 s each on 4 vCPUs (AMD EPYC).", "r²SCAN relaxation of the glass in our DFT code, 6 runs (140 atoms): 93 to 361 s each on 16 vCPUs (AMD EPYC).", "levels of the glass in our DFT code, once with HSE06 and twice with dielectric-dependent PBE0, 6 runs (140 atoms): 344 to 725 s each on 16 vCPUs (AMD EPYC, Intel Xeon).", "melt and quench of the insulator on the channel with PET-MAD, 10 runs (291 atoms): 701 to 1,598 s each on 16 vCPUs (AMD EPYC, Intel Xeon).", "r²SCAN relaxation of the stack in our DFT code, 10 runs (291 atoms): 402 to 1,300 s each on 16 vCPUs (Intel Xeon)."]}